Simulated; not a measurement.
{"formula": "LiN3", "space_group": "C2/m", "property": "surface energy and band edges", "of": {"face": "(1 1 -1)", "termination": "N, with LiN at 0.32 Å beneath it as cut"}, "method": {"name": "r²SCAN on a slab, with HSE06 for the band edges that are marked so", "program": "dft", "known_error": "In our tests on ten faces, ionisation energies were on average 0.4 eV off in HSE06 and 0.8 in r²SCAN, and up to 1.1 and 1.7 too low (MgO), and seven faces' affinities 0.3 and 0.4 eV off on average, and up to 0.9 and 1.2; the surface energy is untested."}, "notes": ["The cut breaks 12.0 Li–N (2.27 Å) bonds per nm², for the two new faces together.", "The slab is bare and stoichiometric. A learned potential (PET-OMat) chose its cut and starting positions, from which r²SCAN relaxed it, with its middle held. A reconstruction may have been missed.", "The remaining notes are on the crystal's structure and ground state.", "r²SCAN makes azides too stable beside N₂. So an azide can seem stable though the real one would release energy by giving off N₂.", "The gap in r²SCAN is typically 20 to 30% too narrow, by our tests."], "structure": {"cell": {"a": 5.541, "b": 3.296, "c": 4.849, "beta": 105.03}, "sites": [["Li", "2a", 0, 0, 0], ["N", "2d", 0, 0.5, 0.5], ["N", "4i", 0.3849, 0, 0.2605]], "relaxed_in": "r²SCAN", "starting_structure": "a calculated one from the Materials Project", "slab": {"atoms": 32, "thickness_A": 20.5, "surface_cell": {"a": 3.22, "b": 5.19, "gamma": 84.9}}}, "values": {"surface_energy_J_per_m2": 0.16, "ionisation_energy_eV": 6.01, "electron_affinity_eV": 1.87, "ionisation_energy_hse06_eV": 6.53, "electron_affinity_hse06_eV": 1.51, "gap_at_face_eV": 4.14, "tensile_surface_stress_averaged_over_directions_N_per_m": 0.3, "outer_atoms_move_out_from_slab_middle_A": {"N": -0.12}}, "ground_state": {"method": "r²SCAN", "program": "dft", "energy_above_hull_meV_per_atom": 52, "magnetic_order": "none"}, "run_times": {"this_property": ["The learned potential PET-OMat, first guess at the structure, which DFT may not use (4 atoms): 16 s on 4 vCPUs (Intel Xeon).", "The learned potential PET-OMat, screening and relaxations of candidate slabs, 3 runs (at most 128 atoms): from 49 s (1 face) to 3.7 min (12 faces) on 16 vCPUs (Intel Xeon), summing to 5.9 min.", "r²SCAN relaxation in a fixed cell, 6 runs (cell with vacuum): from 7 s (32 atoms, 20 k-points, 4 steps) to 12 s (28 atoms, 12 k-points, 6 steps) on 16 vCPUs, summing to 57 s.", "r²SCAN single point, 5 runs (cell with vacuum): from 6 s (32 atoms, 35 k-points) to 13 s (44 atoms, 16 k-points) on 16 vCPUs, summing to 41 s.", "r²SCAN single point, 7 runs: from 7 s (4 atoms, 315 k-points) to 19 s (24 atoms, 35 k-points, cell with vacuum) on 4 vCPUs (Intel Xeon), summing to 78 s.", "r²SCAN single point with band energies, 3 runs (cell with vacuum): from 14 s (32 atoms, 35 k-points, bands at 37 k-points) to 20 s (44 atoms, 16 k-points, bands at 38 k-points) on 16 vCPUs (Intel Xeon), summing to 51 s.", "r²SCAN single point with band energies, 2 runs (4 atoms, bands at 1 k-point): 6 s (147 k-points) and 7 s (196 k-points) on 4 vCPUs (Intel Xeon).", "HSE06 single point with band energies (4 atoms, 147 k-points, bands at 6 k-points): 6 s on 16 vCPUs (Intel Xeon).", "HSE06 single point, 3 runs (cell with vacuum): from 12 s to 25 s (both of those: 24 atoms, 12 k-points) on 16 vCPUs, summing to 54 s.", "Together these used 2.6 vCPU-hours.", "These runs were for 3 cuts of its faces together."]}}